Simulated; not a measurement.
{"formula": "Cs2NpTa3O12", "space_group": "R-3m", "property": "refractive index and optical absorption", "method": {"name": "r²SCAN by independent particles, moved to HSE06's gap, without excitons, local fields, phonons or spin–orbit coupling", "program": "dft", "known_error": "In our tests on 54 crystals with direct gaps over 1.2 eV, it missed the refractive index measured below the gap by 3% on average, while Abbe numbers were about a quarter too high, and absorption near the edge was often only half the measured."}, "notes": ["The onsets share the error of HSE06's gap. In our three tests on gaps that end in an empty f level, HSE06 without spin–orbit coupling lay 0 to 1.1 eV above the measured optical gap.", "Coordinates of k are in the reciprocal axes of the conventional cell.", "The remaining notes are on the crystal's structure and ground state.", "Where empty 5f levels set the gap, that in r²SCAN can be far narrower than a hybrid functional's, and we haven't tested it against measurement.", "With spin–orbit coupling a gap in r²SCAN is usually too narrow, so it needn't be nearer the real one than the gap without."], "caution": "Some of these results are doubtful; see the notes after them.", "structure": {"cell": {"a": 7.413, "c": 18.787}, "sites": [["Cs", "6c", 0, 0, 0.3859], ["Np", "3a", 0, 0, 0], ["Ta", "9d", 0.5, 0, 0.5], ["O", "18h", 0.1244, 0.8756, 0.1847], ["O", "18h", 0.1271, 0.8729, 0.9378]], "relaxed_in": "r²SCAN", "starting_structure": "a calculated one from the Alexandria database"}, "values": {"refractive_index_at_long_wavelengths": 2.08, "electronic_permittivity": 4.31, "refractive_index_at_589_nm": 2.16, "refractive_index_at_589_nm_by_polarisation": {"across c": 2.16, "along c": 2.17}, "birefringence_at_long_wavelengths": 0.006, "birefringence_at_589_nm": 0.005, "abbe_number": null, "onset_of_direct_absorption_at_1_per_μm_eV": 3.29, "onset_above_band_gap_eV": 0.84, "onset_of_direct_absorption_at_10_per_μm_eV": 3.78, "direct_absorption_at_589_nm_per_μm": 0, "efficiency_of_an_ideal_solar_cell_0.5_μm_thick_by_direct_absorption_percent": 2.2}, "ground_state": {"method": "r²SCAN", "program": "dft", "energy_above_hull_meV_per_atom": 12, "magnetic_order": "none"}, "notes_on_the_results": {"notes": ["Every transition is moved up by 1.56 eV, which makes the least direct gap 2.45 eV, as in HSE06. That is also its band gap.", "The transition across r²SCAN's least direct gap, at a point near k = (0.35, 0.35, 0), is forbidden or nearly so: its Kane energy 2|p|²/m is under 0.01 eV. No transition at that point up to 3.0 eV higher has a mean Kane energy of 1 eV.", "Direct absorption that is under 1 per μm, but can still matter in a thick piece, begins at the least direct gap of 2.45 eV.", "The polarisations' onsets lie close together: their spread, from where one reaches 1 per μm to where all do, is 0.03 eV.", "Up to 9 eV, the mean ε₂, smoothed by 0.1 eV, has peaks of 4.1 at 4.0 eV, 2.6 at 5.3 eV and 7.6 at 7.1 eV.", "The mean index rises by 0.0761 from 656 to 486 nm, for an Abbe number of 15.3, which doesn't count, since the crystal absorbs at or near those wavelengths.", "Sunlight (AM1.5G) offers 6.9 mA/cm² above the band gap of 2.45 eV, of which a film 500 nm thick on a mirror, with no reflection at its front, absorbs 1.2. With only the radiative loss of a perfect absorber with that gap, a film's efficiency would be 2.2%. That is as uncertain as the absorption near the edge.", "The shift exceeds the gap that it corrects, so the strength of the absorption near the edge is uncertain. With an empty 5f shell, the real absorption can begin far under HSE06's gap. UO₃'s begins about 1 eV under it (Wei et al., Chem. Sci. 16, 6744, 2025), and uranyl salts absorb from 2.5 eV (Skrodzki et al., Sci. Rep. 8, 11629, 2018), though our HSE06 gives UO₂F₂ a gap of 5.0 eV. If p, d or f levels of Np form a band edge, spin–orbit coupling mixes them, which can brighten a weak or forbidden transition, though not one that parity forbids. r²SCAN misplaces the f levels of Np, so the transitions from or to them are unreliable.", "Spin–orbit coupling, which is left out, narrows the least direct gap by 0.23 eV, and may move the onsets by as much."]}, "run_times": {"this_property": ["HSE06 single point with band energies (18 atoms, 4×4×4 k-mesh, bands at 3 k-points): 2.8 min on 16 vCPUs (Intel Xeon).", "r²SCAN single point with independent-particle optics, 2 runs (18 atoms, 5×5×5 k-mesh): 39 s (1 k-point for the optics, 52 empty bands) and 37 min (88 empty bands, k·p interpolation between the k-points) on 4 vCPUs (Intel Xeon).", "Together these used 3.3 vCPU-hours."]}}